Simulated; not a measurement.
{"formula": "Y3RhIr2", "space_group": "P4/mmm", "property": "optical response and colour of a metal", "method": {"name": "r²SCAN", "program": "dft", "known_error": "In our tests on 21 metals, its reflectance near 633 nm missed the measured one by 4 percentage points in the median, but by 19 to 28 in copper, TiN and AuAl₂, and in an earlier test by 38 in VN."}, "notes": ["The spectrum is that of independent particles, without local fields or spin–orbit coupling. The free electrons' damping isn't calculated, but taken as 0.1 eV. The transitions between bands are smeared by 0.1 eV, and their lifetimes, which would smooth peaks and dips, are left out.", "A reflectance is a flat surface's at normal incidence, and the colour is that of its mirror reflection in daylight. They and ε are means over polarisations. The film is free-standing and has that mean ε, and the sunlight is AM1.5G. The sphere is far smaller than the wavelength, and a value for a range is a mean over photon energy. The dip is the lowest clear local minimum from 390 to 750 nm, and its place is only rough.", "These are the figures of the magnetic order that is given, and can change much with that order. The plasma energy and colour can be far off if the moments are false.", "The lowest plasmon is taken as the first energy at which ε₁ rises through zero with an ε₂ under 2, or under 5 if that zero is sharp. The strongest peak of energy loss can lie far higher. Over 8 eV ε₁ often grazes zero, so the plasmon can be many eV wide, and another zero could have counted. Its energy hasn't been tested against measurement."], "caution": "The crystal's structure or ground state is in some doubt; see the notes after the results.", "values": {"unscreened_plasma_energy_of_free_electrons_eV": 4.03, "polarisation_of_plasmon_and_onset": "none, as they are those of the mean ε", "lowest_plasmon_eV": 11.15, "interband_onset_eV": null, "reflectance_percent": {"450 nm": 30, "550 nm": 53, "633 nm": 64, "650 nm": 66}, "permittivity_at_633_nm": {"ε1": -8.4, "ε2": 10}, "dip_in_reflectance": {"wavelength_nm": 480, "reflectance_percent": 30}, "interband_ε2": {"0.5 eV": 118, "0.75 eV": 69, "1 eV": 41, "1.25 eV": 27, "1.5 eV": 18, "2 eV": 9.4, "3 eV": 8.2, "5 eV": 13}, "plasmonic_quality_−ε1/ε2_at_633_nm": 0.83, "colour_CIELAB": {"L*": 77, "a*": 5, "b*": 25, "C*": 26}, "sunlight_absorbed_by_an_opaque_piece_percent": 37, "daylight_through_a_10_nm_film_percent": 47, "width_of_hyperbolic_range_eV": 0.0, "absorption_of_a_small_sphere_in_water_um2_per_um3": {"400 to 700 nm": 25, "700 to 1350 nm": 4.5}, "mean_interband_ε2_from_800_to_2500_nm": 49}, "structure": {"cell": {"a": 3.423, "c": 10.211}, "sites": [["Y", "1a", 0, 0, 0], ["Y", "2g", 0, 0, 0.3326], ["Rh", "1d", 0.5, 0.5, 0.5], ["Ir", "2h", 0.5, 0.5, 0.1683]], "relaxed_in": "r²SCAN", "starting_structure": "a calculated one from the Alexandria database"}, "ground_state": {"method": "r²SCAN", "program": "dft", "energy_above_hull_meV_per_atom": 11, "magnetic_order": "ferromagnetic", "kind_of_order_is_decided_in_this_method": false}, "notes_on_the_results": {"notes": ["The free electrons' plasma energy is 4.03 eV (4.0 across c and 4.1 along c). The mean ε₁ first rises through zero at 2.49 eV, but with an ε₂ of 5.7 that is too damped to count as a plasmon. The lowest zero that is sharp, or has little loss, is the plasmon at 11.15 eV.", "Up to 8 eV, the mean ε₂ of the transitions between bands has a local peak of 14 at 4.8 eV. It is already over 1 at 0.3 eV, the lowest energy that is looked at, so no onset is given. A clear window, in which it stays under 1 just above the plasmon, is looked for only where the plasmon lies under 5 eV.", "Between 0.5 and 5 eV, a small sphere of it in water absorbs with its most prominent peak at 2.38 eV, where its cross-section for each volume is 40 μm² per μm³ and ε is −2.3 + 6.0i for the polarisation that absorbs most. The sphere's plasmon needs ε₁ near −3.5 and a small ε₂.", "The remaining notes are on the crystal's structure and ground state.", "The magnetic order is undecided, since the lowest states are too close to rank with confidence. DFT often gives a metal weak moments that the real one lacks, so this one's may not be real."]}, "run_times": {"this_property": ["r²SCAN single point with independent-particle optics (6 atoms, 800 k-points, 400-point k-mesh for the optics, 109 bands, k·p interpolation between the k-points, spin-polarised): 2.1 min on 4 vCPUs (AMD EPYC)."]}}